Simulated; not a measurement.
{"formula": "AgBi2RuO6", "space_group": "R3", "property": "Bader charges", "method": {"name": "r²SCAN, with Bader's analysis of the density", "program": "our DFT code", "known_error": "In our tests on over 100 crystals, our DFT code's and VASP's mean charges of an element differed by 0.01 e in the median, and by about 0.3 e at most, in perchlorates, where our DFT code's match a calculation with all the electrons."}, "notes": ["A Bader charge is not an oxidation state: in a salt it's usually smaller, and in an alloy it also counts how the atoms share the space.", "Our own script averages the atoms' charges, and gives any maximum of the density on a bond between two like atoms of a non-metal or metalloid to those atoms.", "The values leave out spin–orbit coupling.", "The remaining notes are on the crystal's structure and ground state.", "With spin–orbit coupling a gap in r²SCAN is usually too narrow, so it needn't be nearer the real one than the gap without.", "The magnetic orders were compared without spin–orbit coupling, which is strong on Ru, and can change which is lowest.", "r²SCAN can choose the wrong magnetic order, or give one to a crystal that really has none."], "caution": "The crystal's structure or ground state is in some doubt; see the notes after the results.", "structure": {"cell": {"a": 5.834, "c": 14.26}, "sites": [["Ag", "3a", 0, 0, 0], ["Bi", "3a", 0, 0, 0.2371], ["Bi", "3a", 0, 0, 0.7505], ["Ru", "3a", 0, 0, 0.5366], ["O", "9b", 0.0736, 0.3526, 0.1357], ["O", "9b", 0.0718, 0.6602, 0.2946]], "relaxed_in": "r²SCAN", "starting_structure": "a calculated one from the Alexandria database"}, "values": {"mean_charges_e": {"Ag": 0.69, "Bi": 1.98, "Ru": 2.01, "O": -1.11}, "mean_basin_volumes_Å3": {"Ag": 17.6, "Bi": 18.2, "Ru": 10.3, "O": 12.6}}, "ground_state": {"method": "r²SCAN", "program": "our DFT code", "energy_above_hull_meV_per_atom": 47, "magnetic_order": "antiferromagnetic"}, "notes_on_the_results": {"notes": ["The remaining notes are on the crystal's structure and ground state.", "A non-collinear magnetic order, of which none was calculated, is likely to be lower.", "In its magnetic order, a distortion strains the crystal by up to 1.7% and shifts atoms by up to 0.06 Å, which is averaged out in the structure that is given.", "Without a U, the gap in r²SCAN of a compound with moments on an open d shell can be several times too narrow."]}, "run_times": {"this_property": ["Our DFT code, r²SCAN single point with Bader charges (20 atoms, 150 k-points, spin-polarised): 80 s on 16 vCPUs (AMD EPYC)."]}}